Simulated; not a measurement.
{"formula": "Mg6CdZnO8", "space_group": "P4/mmm", "property": "electric field gradients and quadrupole couplings", "method": {"name": "r²SCAN", "program": "dft", "known_error": "In our tests on 74 crystals, 83 quadrupole couplings of various elements lay typically 10% from the measured ones, and within 25% four times in five, though small ones can be far off."}, "notes": ["The gradients are for atoms at rest. Vzz is the tensor's principal value of largest size. A coupling is the size of eQVzz/h, for the isotope's tabulated quadrupole moment Q (Stone, IAEA, INDC(NDS)-0833, 2021). A site's number counts its element's sites in the structure's order.", "The remaining notes are on the crystal's structure and ground state.", "The gap of an oxide of Zn, Cd, In or tetravalent Sn in r²SCAN is often half the real one."], "structure": {"cell": {"a": 4.32, "c": 8.57}, "sites": [["Mg", "1a", 0, 0, 0], ["Mg", "1b", 0, 0, 0.5], ["Mg", "4i", 0, 0.5, 0.2565], ["Cd", "1c", 0.5, 0.5, 0], ["Zn", "1d", 0.5, 0.5, 0.5], ["O", "2e", 0, 0.5, 0.5], ["O", "2f", 0, 0.5, 0], ["O", "2g", 0, 0, 0.25], ["O", "2h", 0.5, 0.5, 0.2651]], "relaxed_in": "r²SCAN", "starting_structure": "a calculated one from the Materials Project"}, "values": {"sites": {"Mg1": {"Vzz_1e21_V_per_m2": -0.33, "asymmetry": 0.0, "isotope": "25Mg", "quadrupole_coupling_size_MHz": 1.6, "highest_NQR_line_MHz": 0.479}, "Mg2": {"Vzz_1e21_V_per_m2": -0.15, "asymmetry": 0.0, "isotope": "25Mg", "quadrupole_coupling_size_MHz": 0.72, "highest_NQR_line_MHz": 0.216}, "Mg3": {"Vzz_1e21_V_per_m2": -0.23, "asymmetry": 0.44, "isotope": "25Mg", "quadrupole_coupling_size_MHz": 1.11, "highest_NQR_line_MHz": 0.32}, "Cd": {"Vzz_1e21_V_per_m2": 8.13, "asymmetry": 0.0}, "Zn": {"Vzz_1e21_V_per_m2": -5.0, "asymmetry": 0.0, "Vzz_axis": "along c (towards a neighbouring O)", "isotope": "67Zn", "quadrupole_coupling_size_MHz": 14.8, "highest_NQR_line_MHz": 4.43}, "O1": {"Vzz_1e21_V_per_m2": 2.18, "asymmetry": 0.45, "isotope": "17O", "quadrupole_coupling_size_MHz": 1.35, "highest_NQR_line_MHz": 0.391}, "O2": {"Vzz_1e21_V_per_m2": 1.9, "asymmetry": 0.29, "isotope": "17O", "quadrupole_coupling_size_MHz": 1.18, "highest_NQR_line_MHz": 0.347}, "O3": {"Vzz_1e21_V_per_m2": -0.122, "asymmetry": 0.0, "isotope": "17O", "quadrupole_coupling_size_MHz": 0.075, "highest_NQR_line_MHz": 0.023}, "O4": {"Vzz_1e21_V_per_m2": 2.29, "asymmetry": 0.0, "isotope": "17O", "quadrupole_coupling_size_MHz": 1.42, "highest_NQR_line_MHz": 0.425}}}, "ground_state": {"method": "r²SCAN", "program": "dft", "energy_above_hull_meV_per_atom": 79, "magnetic_order": "none"}, "run_times": {"this_property": ["r²SCAN single point with electric field gradients (16 atoms, 216 k-points): 9 s on 4 vCPUs (AMD EPYC)."]}}